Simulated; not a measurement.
{"formula": "LiTl2Cr3F12", "space_group": "C2", "property": "effective masses", "method": {"name": "r²SCAN+U without spin–orbit coupling or phonons, as the bare bands' conductivity masses, averaged over each edge's carriers at 300 K", "program": "The DFT code and BoltzTraP2 26.3.1"}, "notes": ["A carrier's mass is the harmonic mean over directions.", "The distance to the next band is the least at one k-point, among the states within 0.1 eV of the edge.", "The moments are held in their order, which a real crystal may have lost at 300 K. Another order, even of nearly the same energy, can halve or double a heavy mass.", "Values are capped at 50 mₑ. A heavier mass is only rough, and the interpolation's noise can make it far too light.", "These masses can depend strongly on the U, and with the same U two codes differed by a quarter in one of our tests. Real carriers in such a crystal may hop as small polarons, which are left out.", "The remaining notes are on the crystal's structure and ground state.", "In our tests on five chlorides and bromides, the gap in r²SCAN with a U was up to 1.5 eV too narrow. We have tested no fluoride, whose gap may be several eV too narrow.", "r²SCAN+U can choose the wrong magnetic order, or give one to a crystal that really has none."], "caution": "Some of these results are doubtful; see the notes after them.", "structure": {"cell": {"a": 12.424, "b": 7.226, "c": 7.331, "beta": 125.69}, "sites": [["Li", "2a", 0, 0, 0], ["Tl", "4c", 0.1407, 0.4165, 0.3634], ["Cr", "2b", 0, 0.0141, 0.5], ["Cr", "4c", 0.2488, 0.7643, 0.0016], ["F", "4c", 0.0799, 0.0244, 0.3473], ["F", "4c", 0.119, 0.2109, 0.6855], ["F", "4c", 0.1232, 0.8243, 0.6892], ["F", "4c", 0.1268, 0.2121, 0.0614], ["F", "4c", 0.1328, 0.8161, 0.0761], ["F", "4c", 0.184, 0.514, 0.9359]], "relaxed_in": "r²SCAN+U (U = 1 eV on Cr)", "starting_structure": "a calculated one from the Alexandria database"}, "values": {"electron_mass_mₑ": 8.8, "electron_masses_by_direction_mₑ": {"along b": 3.7, "at 18° from the normal to the ab plane": 14, "at 18° from a": "over 50"}, "electron_density_of_states_mass_mₑ": 8.5, "effective_density_of_conduction_states_at_300_K_per_cm3": 6.2e+20, "distance_to_the_next_conduction_band_of_its_spin_eV": 0.15, "hole_mass_mₑ": 43, "hole_masses_by_direction_mₑ": {"at 3° from the normal to the bc plane": 17, "at 3° from c": "over 50", "along b": "over 50"}, "hole_density_of_states_mass_mₑ": 17, "effective_density_of_valence_states_at_300_K_per_cm3": 1.7e+21, "distance_to_the_next_valence_band_of_its_spin_eV": 0.0}, "ground_state": {"method": "r²SCAN+U", "program": "dft", "energy_above_hull_meV_per_atom": 13, "magnetic_order": "antiferromagnetic"}, "notes_on_the_results": {"notes": ["Electrons: 3.69 mₑ along b, 14.3 at 18° from the normal to the ab plane and 2600 at 18° from a, with a harmonic mean of 8.80. Their density-of-states mass, with all bands and valleys, is 8.47 mₑ. At the edge's own wavevector, the next band of its spin lies 0.16 eV higher. Among the states within 0.1 eV of the edge, that vertical distance falls to about 0.15 eV.", "Holes: 17.3 mₑ at 3° from the normal to the bc plane, 100 at 3° from c and 370 along b, with a harmonic mean of 42.7. Their density-of-states mass, with all bands and valleys, is 16.5 mₑ. At the edge's own wavevector, the next band of its spin lies 0.08 eV lower. Among the states within 0.1 eV of the edge, that vertical distance falls to zero.", "The magnetic cell is twice as large as the crystal's primitive cell. That folds the bands, so the next band can be the same one, brought from another wavevector.", "The remaining notes are on the crystal's structure and ground state.", "The crystal's relaxation began in space group R-3m with 18 atoms in the primitive cell, and didn't keep that symmetry."], "on_the_method": {"known_error": "We have no test on magnets or on bands as narrow as its electrons' and holes', whose masses depend strongly on the functional and the U, and whose real carriers often hop as small polarons."}}, "run_times": {"this_property": ["r²SCAN+U single point with band energies, 5 runs (36 atoms, 108 k-points, spin-polarised): from 66 s (bands at 5 k-points) to 12 min (bands at 320 k-points) on 16 vCPUs, summing to 26 min.", "BoltzTraP2, band interpolation and Boltzmann transport (36 atoms, 20 bands, 208 irreducible k-points): 4 s on 4 vCPUs (AMD EPYC).", "Together these used 6.9 vCPU-hours."]}}